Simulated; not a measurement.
{"formula": "TmAcWO6", "space_group": "P312", "property": "point defect", "of": {"defect": "Mn on W's site"}, "method": {"name": "DD-RSH-CAM supercell at one k-point, with the atoms held where r²SCAN left them after a search in PBEsol, and corrected for its size", "program": "VASP 6.6.1, with our DFT code for the band gap and the permittivities, and pydefect 0.10.1 for the correction", "known_error": "Only four levels of V to Ni in semiconductors were checked, which were 0.5 eV from measured ones on average and up to 1.2."}, "notes": ["Charges from +2 to −3 were calculated, in a supercell of 54 atoms whose images lie 9.5 Å apart. There, at one mean-value k-point, away from Γ, VASP relaxed 33 defect structures with PBEsol, and then, with r²SCAN, the best at each charge that the defect held. A relaxation stops, often at its first step in the second functional, once it is predicted to gain under 4 meV more in the first or 8 meV in the second, and that gain is counted. One that runs out of steps may have up to 50 meV left. The size correction (after Kumagai and Oba) uses a static permittivity of 22 to 23 by axis.", "Only the nearest neighbours are listed, so longer bonds may be left out.", "The remaining notes are on the crystal's structure and ground state.", "Tm is calculated as trivalent, with its 4f electrons held in the core, so their moment and levels are left out. Its PAW file is pslibrary's, regenerated with an added f projector that was set by agreement with VASP.", "Tm's empty 4f level may really lie below the conduction band, and narrow the gap.", "The gap in r²SCAN is usually too narrow, unless a real 4f level lies inside it.", "With spin–orbit coupling a gap in r²SCAN is usually too narrow, so it needn't be nearer the real one than the gap without.", "The ground state's values with spin–orbit coupling are our DFT code's without it, plus the changes that VASP finds in r²SCAN, since our DFT code can't add it with our PAW files that hold 4f electrons in the core."], "caution": "Some of these results are doubtful; see the notes after them.", "values": {"host_band_gap_eV": 6.04, "stable_charges": null, "transition_levels": [{"charges": "+2/+1", "above_valence_band_eV": null, "below_conduction_band_eV": null}, {"charges": "+1/0", "above_valence_band_eV": null, "below_conduction_band_eV": null}, {"charges": "0/-2", "above_valence_band_eV": null, "below_conduction_band_eV": null}, {"charges": "-2/-3", "above_valence_band_eV": null, "below_conduction_band_eV": null}]}, "structure": {"cell": {"a": 5.498, "c": 5.224}, "sites": [["Tm", "1a", 0, 0, 0], ["Ac", "1d", "1/3", "2/3", 0.5], ["W", "1e", "2/3", "1/3", 0], ["O", "6l", 0.3692, 0.0546, 0.7906]], "relaxed_in": "r²SCAN", "starting_structure": "a calculated one from the Alexandria database"}, "ground_state": {"method": "r²SCAN", "program": "our DFT code", "energy_above_hull_meV_per_atom": 65, "magnetic_order_without_4f_moments": "none"}, "notes_on_the_results": {"notes": ["VASP then ran DD-RSH-CAM on seven of the defect's structures and on the perfect cell, with the atoms held. Those are the states that were stable in r²SCAN or might become so, with any other spin that lay lowest in PBEsol but that neither of the two could hold, and the hybrid hasn't tested any other charge. The valence-band top is the perfect cell's highest level, moved by r²SCAN's step from its k-point to the true top, and the gap of 6.0 eV is DD-RSH-CAM's by our DFT code. These values leave out spin–orbit coupling, which narrows the ground state's gap by 0.13 eV. The 4f electrons of Tm are held in the core, so any band edge, level or trapping that they would bring is left out. DD-RSH-CAM's share of exact exchange falls from 100% at short range to 25% at long range, which is the inverse of the crystal's electronic permittivity, and is half way between at 0.3 Å. Where a band edge is made of d levels whose shell isn't full, DD-RSH-CAM's gap can be far too wide: by 1 to 3 eV in the monoxides from MnO to NiO (Liu et al., 2020, J. Phys.: Condens. Matter 32, 015502). In our tests it is 0.7 eV too wide in TiO₂, whose shell is empty, and in LiCoO₂, whose cobalt has no moment, it is 6.5 eV where HSE06 gives 4.2.", "As the Fermi level rises through the gap, the defect's charge seems to go from +2 to +1, then 0, then −2, then −3. (+2/+1) isn't settled, and came out 0.78 eV above the valence-band top and 5.26 eV below the conduction-band bottom. (+1/0) isn't settled, and came out 1.29 eV above the valence-band top and 4.75 eV below the conduction-band bottom. (0/−2) isn't settled, and came out 2.49 eV above the valence-band top and 3.55 eV below the conduction-band bottom. It takes more than one electron at once (negative U), and there the charge −1 lies 0.48 eV higher. (−2/−3) isn't settled, and came out 3.75 eV above the valence-band top and 2.29 eV below the conduction-band bottom.", "Counting from the valence-band top, the study from r²SCAN's energies, in HSE06's gap of 4.7 eV, has (+2/+1) at 0.46 eV; (+1/0) at 1.03 eV; (0/−1) at 1.44 eV; (−1/−2) at 1.47 eV; (−2/−3) at 4.25 eV. That puts (+2/+1) 4.21 eV, (+1/0) 3.65 eV, (0/−1) 3.24 eV, (−1/−2) 3.21 eV and (−2/−3) 0.43 eV below HSE06's conduction-band bottom.", "At a charge of +1, with four unpaired electrons and 52% of the atoms' spin on one Mn, it has 6 O at 1.75 to 1.93 Å, where W had 6 O at 1.93 Å. At a charge of 0, with five unpaired electrons and 59% of the atoms' spin on one Mn, it has 6 O at 1.87 to 1.94 Å, where W had 6 O at 1.93 Å. At a charge of +2, with three unpaired electrons and 45% of the atoms' spin on one Mn, it has 6 O at 1.67 to 2.04 Å, where W had 6 O at 1.93 Å, and lies 0.3 Å off the site. At a charge of −2, with three unpaired electrons and 90% of the atoms' spin on one Mn, it has 6 O at 1.93 Å, where W had 6 O at 1.93 Å. At a charge of −3, with four unpaired electrons and 95% of the atoms' spin on one Mn, it has 6 O at 1.95 to 2.26 Å, where W had 6 O at 1.93 Å.", "At a charge of +2, DD-RSH-CAM leaves a force of 8.8 eV/Å, net of any in the perfect cell, on an atom, so that state might gain up to some tenths of an eV by relaxing.", "Where Mn has a partly filled d or f shell, its levels are less sure, since its structures and spins come from semilocal functionals, and a hybrid too can misplace such a shell. At a charge of −3 a state with two unpaired electrons lay lowest in PBEsol, but had some of its charge in a band. So the one that was kept, with four unpaired electrons, may be an excited state, and that charge more stable than it seems. At a charge of +2 the host's own atoms have taken moments in the hybrid, which the runs without spin lack. That can make it far too stable, so these levels and energies can't be trusted.", "These further numbers aren't settled. Another state at a charge of −3 isn't counted, since a carrier is held only weakly or loosely, and a distortion that wasn't calculated might trap it. If it is counted, then by DD-RSH-CAM's own states, at +2, +1, 0, −1, −2 and −3, the uncounted state at a charge of −3 misses being stable by 1.68 eV.", "In r²SCAN another spin lay about as low at a charge of +2, 0 and −1. The hybrid may not have been run with that spin, so such a charge may be more stable than it seems here.", "The remaining notes are on the crystal's structure and ground state.", "The ground state's band edges weren't searched for again with spin–orbit coupling, so its gap with that may be too wide."]}, "run_times": {"this_property": ["Our DFT code, r²SCAN DFPT permittivity and Born charges with their ground state (9 atoms, 81 k-points, 160-point k-mesh for the field's response in a reduced basis, 432-point k-mesh for the sum of the electric susceptibility): 6.9 min on 4 vCPUs (Intel Xeon).", "Our DFT code, RPA@r²SCAN dielectric matrix at one q-point with its ground state (9 atoms, 3 k-points, 1,228 empty bands, 150 eV screening cutoff): 13 s on 16 vCPUs (Intel Xeon).", "Our DFT code, DD-RSH-CAM single point (9 atoms, 4×4×4 k-mesh): 65 s on 16 vCPUs (Intel Xeon).", "Our DFT code, DD-RSH-CAM's screened stand-in single point with band energies (9 atoms, 4×4×4 k-mesh, bands at 1 k-point): 60 s on 16 vCPUs (Intel Xeon).", "Our DFT code, r²SCAN single point (9 atoms, 81 k-points): 8 s on 4 vCPUs (Intel Xeon).", "Our DFT code, HSE06 single point with band energies (9 atoms, 4×4×4 k-mesh, bands at 1 k-point): 1.9 min on 16 vCPUs (Intel Xeon).", "Our DFT code, r²SCAN single point with band energies (9 atoms, 150 k-points, bands at 4 k-points): 15 s on 4 vCPUs (Intel Xeon).", "Our DFT code, r²SCAN DFPT Γ-point phonons, permittivity and Born charges with their ground state (9 atoms, 81 k-points, 160-point k-mesh for the field's response in a reduced basis, 432-point k-mesh for the sum of the electric susceptibility): 3.6 min on 16 vCPUs (Intel Xeon).", "pydefect, finite-size charge corrections, 46 runs: 2 to 3 s each on 4 vCPUs, summing to 2.1 min.", "Its runs, timed or not, include those on the perfect crystal, and the semilocal search for the defect's structures."]}}